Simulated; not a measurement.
{"formula": "Ni2Ru", "space_group": "C2/m", "property": "Bader charges", "method": {"name": "r²SCAN, with Bader's analysis of the density", "program": "our DFT code", "known_error": "In our tests on over 100 crystals, our DFT code's and VASP's mean charges of an element differed by 0.01 e in the median, and by about 0.3 e at most, in perchlorates, where our DFT code's match a calculation with all the electrons."}, "notes": ["A Bader charge is not an oxidation state: in a salt it's usually smaller, and in an alloy it also counts how the atoms share the space.", "Our own script averages the atoms' charges, and gives any maximum of the density on a bond between two like atoms of a non-metal or metalloid to those atoms.", "Electrons between the atoms, as in an electride, count as an atom's unless the density has a maximum there.", "The remaining notes are on the crystal's structure and ground state.", "r²SCAN can give a metal moments that are too large, or that the real one lacks, and can choose the wrong order."], "structure": {"cell": {"a": 8.08, "b": 3.583, "c": 5.081, "beta": 108.68}, "sites": [["Ni", "4i", 0.0011, 0, 0.2599], ["Ni", "4i", 0.3321, 0, 0.4244], ["Ru", "4i", 0.3344, 0, 0.9239]], "relaxed_in": "r²SCAN", "starting_structure": "a calculated one from the Alexandria database"}, "values": {"mean_charges_e": {"Ni": 0.02, "Ru": -0.04}, "mean_basin_volumes_Å3": {"Ni": 10.6, "Ru": 13.7}}, "ground_state": {"method": "r²SCAN", "program": "our DFT code", "energy_above_hull_meV_per_atom": 107, "magnetic_order": "ferromagnetic"}, "run_times": {"this_property": ["Our DFT code, r²SCAN single point with Bader charges (6 atoms, 1,200 k-points, spin-polarised): 23 s on 16 vCPUs (AMD EPYC)."]}}